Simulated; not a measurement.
{"material": "amorphous Zn₅₆Ge₃₀W₁₄ oxide", "nominal_atomic_percent": {"Ge": 11.63, "O": 61.24, "W": 5.43, "Zn": 21.71}, "how_its_cells_were_made": "The learned potential PET-MAD-S 1.6 cooled 6 melts of about 100 atoms (starting temperature 3000 to 3500 K) at 66 to 77 K/ps, with its pressure corrected to DFT's, to 45% of their starting temperature, and then to 300 K in a few ps. VASP, in r²SCAN+rVV10 without spin, then relaxed each glass's atoms and volume at 0 K. Springs kept the hot anions from pairing. So fast a quench leaves more disorder than a real glass has, and the composition may really crystallise or unmix.", "cell": "Number 3 of 6. One cell's values scatter about the glass's.", "atoms_in_the_cell": {"Ge": 12, "O": 61, "W": 5, "Zn": 22}, "structure": {"method": "A learned potential's quench, last relaxed in r²SCAN+rVV10 by our DFT code.", "cubic_cell_side_angstrom": 10.856, "positions_angstrom": {"Ge": [[3.18, 3.93, 1.8], [9.42, 0.43, 9.08], [6.54, 6.37, 4.54], [4.35, 3.25, 7.15], [0.28, 9.79, 7.03], [0.7, 9.22, 3.17], [1.92, 0.37, 5.29], [4.02, 5.31, 4.62], [0.65, 5.34, 0.05], [8.55, 2.53, 2.75], [8.8, 8.67, 2.32], [5.61, 7.34, 0.4]], "O": [[7.42, 1.34, 2.15], [2.71, 6.21, 5.4], [8.87, 8.36, 8.51], [9.7, 9.39, 6.04], [1.89, 9.61, 6.23], [8.71, 1.06, 7.58], [6.28, 8.73, 10.32], [2.81, 4.89, 3.29], [0.11, 3.87, 10.17], [8.02, 10.47, 9.8], [10.17, 2.17, 2.27], [6.56, 7.34, 7.99], [6.96, 6.5, 1.16], [0.53, 0.69, 6.44], [7.91, 5.34, 4.49], [1.28, 8.68, 1.62], [5.37, 5.64, 3.4], [4.45, 8.85, 4.61], [4.31, 2.76, 2.74], [2.82, 0.04, 0.44], [1.79, 2.85, 1.74], [3.69, 0.59, 5.5], [3.5, 7.85, 7.55], [10.8, 10.21, 8.75], [6.93, 8.03, 4.31], [2.36, 8.35, 10.03], [5.12, 6.28, 9.93], [9.2, 8.41, 0.62], [2.78, 2.77, 7.57], [8.04, 4.06, 2.03], [9.93, 9.87, 2.97], [0.85, 7.86, 4.31], [1.77, 2.17, 4.79], [9.21, 7.3, 3.3], [9.6, 6.07, 6.31], [8.67, 2.81, 4.52], [0.34, 6.73, 9.78], [10.33, 5.84, 1.23], [2.31, 5.22, 0.57], [10.4, 3.52, 6.7], [9.86, 1.58, 10.26], [5.58, 0.83, 0.14], [4.34, 3.74, 5.42], [4.93, 4.55, 8.18], [7.77, 4.0, 6.87], [3.99, 10.83, 8.67], [5.56, 1.98, 7.22], [6.7, 10.7, 4.87], [7.21, 9.44, 2.21], [3.45, 2.55, 10.1], [4.96, 10.7, 2.69], [10.62, 4.64, 4.12], [4.56, 8.05, 1.56], [2.41, 5.64, 8.71], [0.64, 7.9, 7.54], [6.59, 10.02, 7.43], [7.28, 3.18, 9.69], [8.53, 5.6, 9.44], [1.7, 10.56, 3.66], [4.64, 4.32, 0.85], [5.3, 6.18, 5.77]], "W": [[5.84, 9.59, 3.77], [3.94, 0.87, 10.21], [2.08, 7.37, 8.58], [9.1, 4.26, 5.74], [7.18, 8.84, 8.69]], "Zn": [[3.75, 4.69, 9.95], [1.17, 2.63, 6.71], [9.09, 3.59, 9.92], [2.88, 8.12, 5.51], [9.3, 5.4, 2.83], [5.52, 1.61, 1.99], [4.88, 0.16, 6.94], [7.33, 10.8, 0.7], [0.67, 2.93, 3.42], [8.18, 10.63, 6.17], [7.28, 2.36, 7.98], [0.38, 2.29, 0.56], [0.19, 8.34, 0.08], [6.65, 4.97, 9.3], [3.73, 2.15, 4.38], [8.7, 6.52, 0.24], [9.68, 6.56, 8.2], [3.08, 9.04, 1.0], [4.89, 6.46, 7.67], [6.24, 4.71, 1.79], [9.8, 7.63, 5.15], [1.21, 5.89, 4.15]]}}, "density": {"method": "The volume that VASP's r²SCAN+rVV10 gave after the learned potential's quench.", "known_error": "It was 4% from the measured density (root mean square) in 45 oxide glasses and dense films.", "g_per_cm3": 5.46}, "thermal_conductivity": {"method": "Calculated by the harmonic theory of Allen and Feldman, in r²SCAN+rVV10 without spin, by our plane-wave PAW DFT code. That relaxed the cell's atoms again at its volume, to 0.003 eV/Å, and found its force constants by perturbation theory, at 500 eV and Γ. They were interpolated to 4×4×4 wavevectors, with the long-ranged forces of the Born charges. A mode's diffusivity sums its couplings to the others by the heat flux, and we gave that sum's delta function a Gaussian's standard deviation of 1 meV, which is four spacings of the lower half of the modes. The modes have Bose–Einstein statistics, and the structure is frozen at every temperature. Anharmonicity, the long free paths of sound waves, any electrons' heat and a film's interfaces are left out.", "known_error": "It usually reads low, and it failed its check on films. For about 55 bulk oxide glasses at room temperature, it gave a median 0.8 of the measured value, and 0.65 to 1.1 for eight in ten. About a quarter of those were measured as diffusivities, which we multiplied by our own heat capacities. For 19 oxide and nitride films the median was 0.8 too, but that range was 0.5 to 1.6, and it predicted the changes between one laboratory's films no better than assuming none. In–Zn and In–Ga–Zn oxides read 0.45 to 0.75, and no oxide of Hf or Zr could be checked. Other temperatures are nearly unchecked, and the cold values can be much lower still, as Si₃N₄'s was at 100 K.", "at_300_k_w_per_m_k": 0.622, "along_x_y_and_z_at_300_k_w_per_m_k": [0.681, 0.577, 0.609], "by_temperature_w_per_m_k": {"100 K": 0.375, "150 K": 0.479, "200 K": 0.544, "250 K": 0.59, "300 K": 0.622, "400 K": 0.664, "500 K": 0.688, "600 K": 0.703}}, "dielectric_response": {"method": "Perturbation theory in r²SCAN+rVV10 by our DFT code, on a shifted 2×2×2 mesh, with the ions' part from the harmonic modes at Γ. One soft mode can dominate that part in a cell.", "known_error": "These weren't themselves checked against measurements. In 356 oxide cells both constants were a median 2% above those of a method in VASP, whose static constant erred by about 25% against measured oxides. That one was 1.6 to 1.8 times too high for five of nine films with much La or Zr, and only 0.4 to 0.6 of the four highest measured constants, those of Nb₂O₅, SrTa₂O₆, LaLuO₃ and a bismuth borate.", "electronic_dielectric_constant": 3.6, "static_dielectric_constant": 10.8, "mean_born_charges_e": {"Ge": 3.45, "O": -1.88, "W": 4.97, "Zn": 2.21}}, "run_times": ["r²SCAN+rVV10 relaxation, perturbation theory with a field and Allen–Feldman sums in our DFT code (100 atoms): 599 s on 16 vCPUs (AMD EPYC)."]}